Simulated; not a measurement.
{"series": "A molecule parts over two of the surface's atoms (the etchant: HX; the proton's relay: none; the surface: AlN(10-10), with one OH on each top Al and one H on each top N; the earlier steps: 1 × HX on one N; the atoms to which its halves are drawn: Al and NH₂)", "what_changes": "the halogen X", "about": "These values are gathered from the members' own records, and the series may have further members that aren't given here. A pair of members is compared in the methods that have both. The methods disagree on it if two put it in opposite orders, each by more than any stated margin, and it's otherwise too close to tell if one is within that margin. Signs are counted likewise. A percentage is null where the mean size is within the margin. Agreement between methods doesn't show that they're right.", "quantities": [{"quantity": "the adsorption energy, in eV", "methods_and_checks": ["Plane-wave PAW DFT on slabs in VASP 6.6.1, with no zero-point terms. A learned potential proposed the structures, r²SCAN+rVV10 converged them, and any other method is a single point on those. This sort of step hasn't been checked against measurements. Where 17 saddles from the same search were set against experiments, mostly for small molecules on silicon and metals, r²SCAN+rVV10's energy from the gas was off by 0.38 eV on average (70% of their mean size), and too low in 16. These checks, and any counts of repeated searches, are from calculations in our DFT code, another code. The quickest 26 of 28 steps that were searched afresh in both codes had the same sort of outcome, though in one a search found only a part of the path. Their r²SCAN+rVV10 barriers and other energies differed by a mean 0.018 eV (under 2%), and by at most 0.05 eV but for two reaction energies (0.13 and 0.28 eV), whose searches probably found different products. The other 2 weren't compared. RPBE has no dispersion term, so can put a state that dispersion binds, as it does a large adsorbed molecule, far too high. The methods' agreement is therefore also counted without it."]}, {"quantity": "the reaction energy, in eV", "methods_and_checks": ["Plane-wave PAW DFT on slabs in VASP 6.6.1, with no zero-point terms. A learned potential proposed the structures, r²SCAN+rVV10 converged them, and any other method is a single point on those. This sort of step hasn't been checked against measurements. Where 17 saddles from the same search were set against experiments, mostly for small molecules on silicon and metals, r²SCAN+rVV10's energy from the gas was off by 0.38 eV on average (70% of their mean size), and too low in 16. These checks, and any counts of repeated searches, are from calculations in our DFT code, another code. The quickest 26 of 28 steps that were searched afresh in both codes had the same sort of outcome, though in one a search found only a part of the path. Their r²SCAN+rVV10 barriers and other energies differed by a mean 0.018 eV (under 2%), and by at most 0.05 eV but for two reaction energies (0.13 and 0.28 eV), whose searches probably found different products. The other 2 weren't compared. RPBE has no dispersion term, so can put a state that dispersion binds, as it does a large adsorbed molecule, far too high. The methods' agreement is therefore also counted without it."], "members": [{"member": "F", "note": "Its own record lists a doubt.", "r²SCAN+rVV10": -1.33, "HSE06-D3(BJ)": -1.07, "rev-vdW-DF2": -1.26, "RPBE": -1.53}, {"member": "Cl", "note": "Its own record lists a doubt. It's to the lowest product found, which is at another bond or site than the path. The path's own is +0.00 eV in r²SCAN+rVV10, from a higher form of the surface. The lowest product also has Al74–Cl133, Al76–Cl133 and Al85–O107 formed, compared with the higher form of the surface. The last earlier step costs about 1 eV or more in r²SCAN+rVV10, and the values here include the relief of any strain that it left. This value counts from a form of the surface 0.34 eV below the prepared one in r²SCAN+rVV10. ", "r²SCAN+rVV10": 0.13, "HSE06-D3(BJ)": 0.08, "rev-vdW-DF2": 0.13, "RPBE": 0.2}, {"member": "Br", "note": "Its own record lists a doubt. It's to the lowest product found. The first search's product gives +0.35 eV in r²SCAN+rVV10, from a higher form of the surface. The lowest product also has Al85–O107 and Al90–Br133 formed, and Al85–Br133 parted, compared with the higher form of the surface. The last earlier step costs about 1 eV or more in r²SCAN+rVV10, and the values here include the relief of any strain that it left. This value counts from a form of the surface 0.37 eV below the prepared one in r²SCAN+rVV10. ", "r²SCAN+rVV10": 0.44, "HSE06-D3(BJ)": 0.25, "rev-vdW-DF2": 0.41, "RPBE": 0.54}], "agreement": {"margin": 0.03, "all methods but RPBE": {"on_each_member's_sign": {"agree": 3, "disagree": 0}, "on_each_pair's_order": {"agree": 3, "disagree": 0}}, "all methods": {"on_each_member's_sign": {"agree": 3, "disagree": 0}, "on_each_pair's_order": {"agree": 3, "disagree": 0}}, "HSE06-D3(BJ) against r²SCAN+rVV10": {"on_each_member's_sign": {"agree": 3, "disagree": 0}, "on_each_pair's_order": {"agree": 3, "disagree": 0}, "mean_difference": 0.00667, "mean_absolute_difference_as_percent_of_the_mean_size": 26.3, "mean_absolute_difference_in_changes_between_members_as_percent_of_their_mean_size": 25.4}, "rev-vdW-DF2 against r²SCAN+rVV10": {"on_each_member's_sign": {"agree": 3, "disagree": 0}, "on_each_pair's_order": {"agree": 3, "disagree": 0}, "mean_difference": 0.0133, "mean_absolute_difference_as_percent_of_the_mean_size": 5.3, "mean_absolute_difference_in_changes_between_members_as_percent_of_their_mean_size": 5.6}, "RPBE against r²SCAN+rVV10": {"on_each_member's_sign": {"agree": 3, "disagree": 0}, "on_each_pair's_order": {"agree": 3, "disagree": 0}, "mean_difference": -0.01, "mean_absolute_difference_as_percent_of_the_mean_size": 19.5, "mean_absolute_difference_in_changes_between_members_as_percent_of_their_mean_size": 16.9}}}]}